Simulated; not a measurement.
{"formula": "PbIF", "space_group": "P4/nmm", "property": "Seebeck coefficient against doping and temperature", "of": {"carriers": "holes"}, "method": {"name": "Boltzmann equation at a constant relaxation time, on HSE06's bands with spin–orbit coupling, as our own script fitted them to its levels and r²SCAN's", "program": "The DFT code and BoltzTraP2 26.3.1", "known_error": "In our only tests with gaps over 1 eV in r²SCAN, on three oxides and TiCoSb, whose gaps reach 2.2 eV, it fell short of all 14 measured coefficients, typically by a third. Our checks add no k-points between the lines that a note describes, so a value can occasionally be off by several times what they show, above all where many bands cross near an edge, as in a supercell."}, "notes": ["Each mass is that of one parabolic band with as many holes and the same conductivity or Seebeck coefficient.", "The values without an axis are for grains of all orientations side by side.", "While one sign of carrier conducts, the coefficient depends on how the relaxation time changes with energy, and not on its length. The second set of values has scattering in proportion to the density of states, which in doped crystals missed measurements by more, nearly always falling short, and sometimes had the wrong sign.", "Doping only moves the Fermi level in the static crystal's bands, which is crude at 10²¹ per cm³. Phonon drag and polarons are left out, and whether the crystal can be so doped or so heated isn't calculated.", "The remaining notes are on the crystal's structure and ground state.", "Without spin–orbit coupling, the gap in r²SCAN+rVV10 of a halide of Tl or Pb is typically about 10% too narrow.", "With spin–orbit coupling a gap in r²SCAN+rVV10 is usually too narrow, so it needn't be nearer the real one than the gap without."], "caution": "Some of these results are doubtful; see the notes after them.", "values": {"net_doping_per_cm3": [1e+18, 1e+19, 1e+20, 1e+21], "seebeck_coefficient_microvolt_per_K": {"300 K": [499, 305, 146, 95], "600 K": [666, 470, 287, 151], "900 K": [755, 557, 364, 191]}, "seebeck_coefficient_with_scattering_by_density_of_states_microvolt_per_K": {"300 K": [430, 236, 62, 16], "600 K": [543, 346, 160, 65], "900 K": [632, 435, 244, 113]}, "seebeck_coefficient_by_axis_microvolt_per_K": {"a": {"300 K": [506, 313, 160, 112], "600 K": [695, 498, 316, 169], "900 K": [780, 582, 387, 207]}, "c": {"300 K": [488, 293, 124, 24], "600 K": [598, 400, 211, 47], "900 K": [654, 456, 260, 74]}}, "conductivity_over_relaxation_time_1e18_per_ohm_m_s": {"300 K": [0.025, 0.25, 2.2, 14], "600 K": [0.018, 0.18, 1.7, 13], "900 K": [0.015, 0.14, 1.4, 13]}, "conductivity_over_relaxation_time_by_axis_1e18_per_ohm_m_s": {"a": {"300 K": [0.023, 0.23, 2.0, 17], "600 K": [0.019, 0.19, 1.8, 17], "900 K": [0.018, 0.17, 1.7, 17]}, "c": {"300 K": [0.03, 0.29, 2.4, 8.4], "600 K": [0.016, 0.15, 1.4, 6.1], "900 K": [0.0085, 0.085, 0.79, 4.4]}}, "fermi_level_below_the_valence_band_top_eV": {"300 K": [-0.08, -0.02, 0.06, 0.18], "600 K": [-0.25, -0.13, 0.0, 0.16], "900 K": [-0.45, -0.27, -0.09, 0.12]}, "conductivity_mass_in_electron_masses": {"300 K": [1.1, 1.1, 1.3, 2.0], "600 K": [1.6, 1.6, 1.7, 2.1], "900 K": [1.9, 1.9, 2.0, 2.2]}, "seebeck_mass_in_electron_masses": {"300 K": [1.0, 1.1, 1.3, 3.4], "600 K": [1.9, 1.9, 2.1, 3.1], "900 K": [2.5, 2.5, 2.6, 3.0]}, "highest_power_factor_over_relaxation_time_1e10_W_per_m_K2_s": {"300 K": 13, "600 K": 30, "900 K": 47}, "doping_at_that_power_factor_per_cm3": {"300 K": 1e+21, "600 K": 1e+21, "900 K": 1e+21}, "seebeck_coefficient_at_that_power_factor_microvolt_per_K": {"300 K": 97, "600 K": 151, "900 K": 191}, "with_a_coefficient_of_at_least_100_microvolt_per_K": {"highest_power_factor_over_relaxation_time_1e10_W_per_m_K2_s": {"300 K": 13}, "doping_at_that_power_factor_per_cm3": {"300 K": 9e+20}, "seebeck_coefficient_at_that_power_factor_microvolt_per_K": {"300 K": 101}}, "gap_of_these_bands_eV": 2.23}, "structure": {"origin_choice": 2, "cell": {"a": 4.21, "c": 8.906}, "sites": [["Pb", "2c", 0.25, 0.25, 0.1607], ["I", "2c", 0.25, 0.25, 0.6654], ["F", "2a", 0.75, 0.25, 0]], "relaxed_in": "r²SCAN+rVV10", "starting_structure": "a measured one from the Crystallography Open Database"}, "ground_state": {"method": "r²SCAN+rVV10", "program": "dft", "energy_above_hull_meV_per_atom": 0, "magnetic_order": "none"}, "notes_on_the_results": {"notes": ["The bands are r²SCAN's, corrected by a fit to HSE06's own levels at 49 k-points. Near the edges the fit misses a point that is left out of it by about 1 meV, on average.", "The bands have a gap of 2.23 eV, against a gap of 1.81 eV in r²SCAN with spin–orbit coupling.", "Within 0.3 eV of their top, the valence bands have maxima at Z (one valley). Valleys with a barrier of under 15 meV between them count as one. Where two bands cross, the interpolation can make the crossing look like a valley.", "The sums count the calculated bands' states within 1.2 eV of the band edges, with BoltzTraP2's limit on the Fermi function's argument (fd._FD_XMAX) set to 60. For the second set, our script finds the mean squared velocity at each energy in bins of 0.005 meV, on up to eight randomly shifted k-meshes.", "BoltzTraP2 interpolated the bands from 392 k-points that symmetry leaves distinct, and misses further points near the edges by about 1 meV. The crystal's lattice planes lie up to 8.9 Å apart, so each k-point near a band edge was put on a line of 12 across the zone, at right angles to those planes. As a check, the sums were repeated with lines of half as many, and with a Fourier series that is smoother from one line to the next, each time with other random shifts. That changes the given tables of Seebeck coefficients and conductivities by 1% or less, with a coefficient's size taken as at least 86 μV/K and at most 500.", "The highest power factor is sought among the dopings of 10¹⁷ to 10²¹ per cm³ that give the coefficient the carriers' own sign, and leave the Fermi level within 0.5 eV of the gap. At 600 and 900 K it is still rising at one of those limits. At 300 K its coefficient is under 100 μV/K in size, so the carriers' own conduction of heat would leave a poor thermoelectric."]}, "run_times": {"this_property": ["r²SCAN single point, 2 runs (6 atoms): 5 s (64 k-points) and 10 s (294 k-points) on 4 vCPUs (AMD EPYC).", "r²SCAN single point with band energies, 2 runs (6 atoms, 64 k-points): 6 s (bands at 11 k-points) and 8 s (bands at 64 k-points) on 4 vCPUs (AMD EPYC).", "r²SCAN+SOC single point with band energies, 2 runs (6 atoms, 64 k-points): 9 s (bands at 40 k-points) and 18 s (bands at 100 k-points) on 16 vCPUs (AMD EPYC).", "r²SCAN+SOC single point with band energies, 3 runs (6 atoms, 64 k-points): from 16 s (bands at 10 k-points) to 18 s (bands at 19 k-points) on 4 vCPUs (AMD EPYC), summing to 51 s.", "Gaussian-process model of a hybrid's correction to the bands, 3 runs: 1 s each on 4 vCPUs (AMD EPYC), summing to 3 s.", "HSE06+SOC single point with band energies, 2 runs (6 atoms, 36 k-points, light settings): 44 s (bands at 17 k-points) and 67 s (bands at 22 k-points) on 16 vCPUs (AMD EPYC).", "r²SCAN+SOC single point with band energies, 2 runs (6 atoms, 64 k-points): 27 s (bands at 122 k-points) and 33 s (bands at 123 k-points) on 16 vCPUs (Intel Xeon).", "BoltzTraP2, band interpolation and Boltzmann transport, 3 runs (6 atoms, 6 bands): from 13 s to 15 s (both of those: 392 irreducible k-points) on 4 vCPUs (AMD EPYC), summing to 42 s.", "BoltzTraP2, band interpolation and search for valleys (6 atoms, 6 bands, 153 irreducible k-points): 4 s on 4 vCPUs (AMD EPYC).", "Together these used 61 vCPU-minutes."]}}